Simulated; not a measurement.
{"title": "an adsorbed RuOCl₂ taking Cl from the terrace, and leaving as RuOCl₃, on Ru(0001) with 4 Cl on the cell's terrace", "sort": "a metal adatom's uptake of a ligand, and its desorption", "process": "chemical etching, by neutral molecules or atoms in a vacuum, with no ions, light or solvent", "equation": "*RuOCl₂ + *Cl → RuOCl₃(g)", "notation": "A star marks an atom or group that is bound to the metal, and (g) one molecule in the gas. The adatom is written with every ligand that touches it, whether or not that also touches the terrace.", "surface": "Ru(0001), with one Ru adatom as *RuOCl₂, and 4 further Cl on the terrace in each cell (4.0 per nm²). A learned potential relaxed 240 arrangements, and DFT 3 of the lowest that have just those ligands on the adatom, a further Cl near it and a whole terrace. The lowest that kept those ligands and the terrace in DFT is used, and another form may be lower.", "series": [{"series": "A metal's adatom takes a ligand from the terrace and desorbs (the element that it takes: Cl; the atoms of that element that it already has: 2; its other ligands, which are O atoms: 1; the atoms of that element on the cell's terrace: 4)", "what_changes": "the metal and its face", "here": "Ru on Ru(0001)"}, {"series": "A metal's adatom takes a ligand from the terrace and desorbs (the metal and its face: Ru on Ru(0001); the atoms of that element that it already has: 2; its other ligands, which are O atoms: 1; the atoms of that element on the cell's terrace: 4)", "what_changes": "the element that it takes", "here": "Cl"}, {"series": "A metal's adatom takes a ligand from the terrace and desorbs (the metal and its face: Ru on Ru(0001); the element that it takes: Cl; its other ligands, which are O atoms: 1; the atoms of that element on the cell's terrace: 4)", "what_changes": "the atoms of that element that it already has", "here": 2}, {"series": "A metal's adatom takes a ligand from the terrace and desorbs (the metal and its face: Ru on Ru(0001); the element that it takes: Cl; the atoms of that element that it already has: 2; the atoms of that element on the cell's terrace: 4)", "what_changes": "its other ligands, which are O atoms", "here": 1}, {"series": "A metal's adatom takes a ligand from the terrace and desorbs (the metal and its face: Ru on Ru(0001); the element that it takes: Cl; the atoms of that element that it already has: 2; its other ligands, which are O atoms: 1)", "what_changes": "the atoms of that element on the cell's terrace", "here": 4}], "method": {"slab": "The slab was cut from the bulk crystal, with 4 atomic layers. The lowest 2 are held at the bulk's places. For this record DFT relaxed all but the 32 held atoms of the slab's 72 (Ru₆₅OCl₆), in a periodic cell of 10.79 by 10.79 Å at 120° (1.01 nm²) that is 22.5 Å high.", "dft": "Plane-wave PAW DFT, with a cutoff of 540 eV (around which the plane waves fade out), a 3×3 mesh of k-points shifted from Γ by 0.5 and 0.5 of a step, Gaussian smearing of 0.2 eV and a dipole correction. Each gas is one molecule in a box, at the same cutoff. Structures were converged on r²SCAN+rVV10's own forces, to 0.03 eV/Å unless a doubt says otherwise, by our optimiser, in which a learned potential only chooses the next point. Each energy is then a single point with a search for lower electronic states, magnetic ones included. The values in rev-vdW-DF2 and RPBE are such single points on r²SCAN+rVV10's structures, and not those methods' own minima or saddles. RPBE has no dispersion term, so can put a state that dispersion binds, as it does a large adsorbed molecule, far too high.", "search": "Paths were searched with the potential PET-MAD (PET-MAD-S 1.6, learned from r²SCAN without spin), with D3(BJ) added. From 2 choices of reacting atoms it relaxed 378 poses with the bonds half made, tried to climb from 9 of them to saddles, and drove the bonds from 40 other starts, and found 35 paths, repeats included. The choices were of these sorts: with Cl pulled along the terrace; with Cl pulled off the terrace. 5 of the lowest paths were then tried in DFT. The record gives the lowest, preferring those without side reactions. Each saddle has a negative curvature in DFT, and was followed down on both sides. A lower path, or another reaction altogether, may exist. Beside those counts, a second search from 44 new starts, with another learned potential, offered DFT two further paths. The path that is given came from it. A further search with the first potential set a terrace's Cl down all around the group, and pulled it in from 8 places where it came to rest. That gave no path, or none that looked clearly better, for DFT to follow. Lastly, a learned potential tried 258 hops, turns and uptakes, in search of a lower route, with any minima that the terrace's symmetry or an exchange of like atoms relates taken as one. That gave none.", "zero_point_terms": "They are harmonic, from the vibrations of 8 atoms at and around the reacting bonds, with all the others held.", "warnings": "The optimiser's points go through the program's interface for dynamics, which can warn of a trajectory's energy whenever the search jumps to an unrelated structure. A real change of electronic state at a given structure shows against its single point, and is then listed as a doubt."}, "known_errors": ["This sort of step hasn't been checked against measurements. In a related check of 14 measured bonds of H, O, Cl and I atoms to metals, r²SCAN+rVV10 overbound by a mean 12% (28% in the four with a halogen), where RPBE erred by 5%.", "In 25 such steps whose site and path were searched again, from other seeds and harder, the barrier moved by a mean 0.09 eV (16%). It fell by 0.1 to 0.2 eV in four, and rose by 0.1 to 0.5 eV in six. ", "Energies are electronic ones, extrapolated to no smearing, with no zero-point, thermal or entropy terms and no spin–orbit coupling. They hold for this slab and coverage, and the slab's size wasn't varied for this case.", "The adatom stands for one that a step edge, an ion or earlier etching has supplied, and the cost of making it isn't included. Real metals often etch through a thicker reacted layer, or as dimers and trimers, which weren't calculated."], "doubts": ["The leaving molecule has an open shell, for which semilocal DFT without spin–orbit coupling is less sure. That bears only on the energies to the gas.", "Some of these results are doubtful; see the notes after them."], "reacting_bonds": {"mechanism_searched": "The adatom binds one more Cl, which may also stay bound to the terrace. The path ends at the adsorbed RuOCl₃, if that has a minimum, and the desorption is then given only as an energy.", "bonds_to_form": ["Ru65–Cl69"], "bonds_free_to_break_or_stay": ["Ru52–Cl69"]}, "outcome": "Two saddles were found on the path. The step's largest rise is from the surface before the step to the products apart. At the path's end the new ligand is on 2 terrace atoms.", "values": [{"quantity": "barrier", "definition": "The energy of saddle 2 less that of the surface before the step. It's the path's largest rise from a minimum to a later saddle.", "eV": {"r²SCAN+rVV10": 0.57, "rev-vdW-DF2": 0.54, "RPBE": 0.72}, "agreement": "The slab's 2 methods with dispersion span 0.03 eV, or 5% of r²SCAN+rVV10's value.", "zero_point_term_to_add_eV": {"r²SCAN+rVV10": -0.01}}, {"quantity": "reverse barrier", "definition": "The energy of saddle 2 less that of the path's end. It's the largest such rise on the way back from the path's end, from a minimum that has the new bond, and before any clearly lower one that lacks it.", "eV": {"r²SCAN+rVV10": 0.15, "rev-vdW-DF2": 0.13, "RPBE": 0.06}, "agreement": "The slab's 2 methods with dispersion span 0.02 eV, or 13% of r²SCAN+rVV10's value.", "zero_point_term_to_add_eV": {"r²SCAN+rVV10": -0.01}}, {"quantity": "largest rise", "definition": "Each method's own largest rise from one state to a later one, between the reactants and the products, among the states that it calculated. In r²SCAN+rVV10 it's from the surface before the step to the products apart.", "eV": {"r²SCAN+rVV10": 6.06, "rev-vdW-DF2": 5.52, "RPBE": 3.35}, "agreement": "The slab's 2 methods with dispersion span 0.54 eV, or 9% of r²SCAN+rVV10's value.", "zero_point_term_to_add_eV": {"r²SCAN+rVV10": -0.04}}, {"quantity": "reaction energy", "definition": "The energy of the products apart less that of the surface before the step. It's negative where the step releases energy. The surface after is the lowest of 3 relaxed forms.", "eV": {"r²SCAN+rVV10": 6.06, "rev-vdW-DF2": 5.52, "RPBE": 3.35}, "agreement": "The slab's 2 methods with dispersion agree on the sign, and span 0.54 eV, or 9% of r²SCAN+rVV10's value. RPBE, without dispersion, has the same sign as r²SCAN+rVV10.", "zero_point_term_to_add_eV": {"r²SCAN+rVV10": -0.04}}, {"quantity": "reaction energy before anything leaves", "definition": "The energy of the path's end less that of the surface before the step. The path's end may not be the adsorbed product's lowest form.", "eV": {"r²SCAN+rVV10": 0.42, "rev-vdW-DF2": 0.41, "RPBE": 0.66}, "agreement": "The slab's 2 methods with dispersion agree on the sign, and span 0.01 eV, or 2% of r²SCAN+rVV10's value. RPBE, without dispersion, has the same sign as r²SCAN+rVV10.", "zero_point_term_to_add_eV": {"r²SCAN+rVV10": -0.01}}, {"quantity": "desorption energy of what leaves", "definition": "The energy of the products apart less that of the path's end. It includes the surface's relaxation afterwards, and no barrier to it was searched for. The path's end may not be the adsorbed product's lowest form.", "eV": {"r²SCAN+rVV10": 5.64, "rev-vdW-DF2": 5.1, "RPBE": 2.69}, "agreement": "The slab's 2 methods with dispersion agree on the sign, and span 0.54 eV, or 10% of r²SCAN+rVV10's value. RPBE, without dispersion, has the same sign as r²SCAN+rVV10.", "zero_point_term_to_add_eV": {"r²SCAN+rVV10": -0.03}}, {"quantity": "reaction energy to the lowest adsorbed product found", "definition": "The energy of the lowest adsorbed product of a separate search, to which no path was calculated, less that of the surface before the step. In it the adatom is on 3 terrace atoms, and has O at 1.91 Å (on 1 terrace atom), Cl at 2.35 Å (on 1 terrace atom), Cl at 2.37 Å (on 1 terrace atom) and Cl at 2.58 Å (on 3 terrace atoms).", "eV": {"r²SCAN+rVV10": -0.07, "rev-vdW-DF2": -0.04, "RPBE": 0.09}, "agreement": "The slab's 2 methods with dispersion agree on the sign, and span 0.03 eV. RPBE, without dispersion, has the opposite sign to r²SCAN+rVV10."}, {"quantity": "desorption energy from the lowest adsorbed product found", "definition": "The energy of the products apart less that of this adsorbed product. No barrier to it was searched for.", "eV": {"r²SCAN+rVV10": 6.13, "rev-vdW-DF2": 5.55, "RPBE": 3.25}, "agreement": "The slab's 2 methods with dispersion agree on the sign, and span 0.58 eV, or 9% of r²SCAN+rVV10's value. RPBE, without dispersion, has the same sign as r²SCAN+rVV10."}], "rate_constants": {"about": "log₁₀ of rates in s⁻¹ over one saddle at one site, by harmonic transition-state theory. Each takes its method's energies, and r²SCAN+rVV10's quantum vibrations of the atoms that the zero-point terms cover, with those under 50 cm⁻¹ raised to that. The spread is that of the methods with dispersion. It isn't the whole error, since tunnelling, other paths, anharmonic motion and the other atoms' entropy are left out. None is given where a barrier is too low for the theory, or from a molecule that the method binds by under 3kT. They haven't been checked against measurements, and aren't rates of growth or etching.", "tables": [{"of": "From the surface before the step over saddle 2. The products lie above this saddle, so the whole step can be far slower.", "rates": [{"celsius": 25, "log10_per_second": {"r²SCAN+rVV10": 3.0, "rev-vdW-DF2": 3.4, "RPBE": 0.5}, "spread_in_decades": 0.4}, {"celsius": 250, "log10_per_second": {"r²SCAN+rVV10": 7.1, "rev-vdW-DF2": 7.3, "RPBE": 5.7}, "spread_in_decades": 0.2}, {"celsius": 600, "log10_per_second": {"r²SCAN+rVV10": 9.3, "rev-vdW-DF2": 9.4, "RPBE": 8.4}, "spread_in_decades": 0.1}]}, {"of": "Backwards from the path's end over saddle 2.", "rates": [{"celsius": 25, "log10_per_second": {"r²SCAN+rVV10": 10.0, "rev-vdW-DF2": 10.4, "RPBE": 11.6}, "spread_in_decades": 0.4}, {"celsius": 250, "log10_per_second": {"r²SCAN+rVV10": 11.1, "rev-vdW-DF2": 11.3, "RPBE": 12.0}, "spread_in_decades": 0.2}, {"celsius": 600, "log10_per_second": {"r²SCAN+rVV10": 11.7, "rev-vdW-DF2": 11.8, "RPBE": 12.3}, "spread_in_decades": 0.1}]}]}, "notes": ["In the surface after the step the other adsorbed Cl atoms are in the lowest arrangement that was relaxed for this record, so the energies to the gas include their rearranging.", "The first search's path had its top at +0.57 eV from the surface before the step in r²SCAN+rVV10, and a saddle at which none of the step's bonds was clearly changing. So the search was repeated from another seed. That gave a path whose saddles and end reach +0.57 eV, and whose reaction energy, with any further reactions, is +6.06 eV. It was less sound or not clearly better, so this record gives the first. The first's reaction energy is +6.06 eV."], "states": {"about": "All of these are r²SCAN+rVV10's, unless a key names another method. An atom's number is its place in the cell, and a bonded neighbour is any atom within about 1.3 times the sum of the covalent radii, which at a saddle can be a mere contact. Energies count from the surface before the step, with any arriving gas far away. An imaginary wavenumber is from DFT's curvature along a direction that the optimiser's model gave, so its size is a lower limit. Atoms' moments are Hirshfeld's. Where a molecule has no bound empty level, its LUMO is a state of its box. A d band's centre is taken from 10 eV below the Fermi level to 5 eV above. The dipole is the whole cell's, and is positive where its positive end is on top.", "in_order": [{"state": "the surface before the step", "is": "a minimum", "energy_eV": 0.0, "lengths_Å": {"Ru65–Cl69": 4.77, "Ru52–Cl69": 2.43}, "bonded_neighbours_Å": {"Ru52": "Cl69 2.43, 9 Ru at 2.57 to 2.73", "Ru65": "O66 1.95, Cl67 2.26, Cl68 2.40, Ru59 2.29, Ru58 2.53, Ru54 2.69", "Cl69": "Ru53 2.43, Ru52 2.43"}, "bader_charges_e": {"Ru52": 0.13, "Ru65": 0.72, "Cl69": -0.47}, "work_function_eV": 5.75, "d_band_centres_from_the_fermi_level_eV": {"Ru52": -1.77, "Ru65": -1.7}, "dipole_e_Å": -0.36}, {"state": "the path's start", "is": "a minimum", "energy_eV": 0.0, "lengths_Å": {"Ru65–Cl69": 4.6, "Ru52–Cl69": 2.46}}, {"state": "saddle 1", "is": "a saddle", "energy_eV": 0.37, "lengths_Å": {"Ru65–Cl69": 3.65, "Ru52–Cl69": 3.36}, "angles_deg": {"Ru52–Cl69–Ru65": 136}, "imaginary_wavenumber_per_cm": 71, "bonded_neighbours_Å": {"Ru52": "9 Ru at 2.52 to 2.74", "Ru65": "O66 1.96, Ru59 2.25, Ru58 2.58, Ru54 2.73, Cl67 2.26, Cl68 2.43", "Cl69": "Ru53 2.41, Ru49 2.50, Ru54 2.81"}, "bader_charges_e": {"Ru52": 0.03, "Ru65": 0.74, "Cl69": -0.47}, "work_function_eV": 5.83, "dipole_e_Å": -0.4, "other_bonds_since_the_reactants": "Ru49–Cl69 and Ru54–Cl69 formed"}, {"state": "intermediate 1", "is": "a minimum", "energy_eV": 0.34, "lengths_Å": {"Ru65–Cl69": 3.3, "Ru52–Cl69": 3.67}, "other_bonds_since_the_reactants": "Ru54–Cl69 formed, and Ru54–Cl68 parted"}, {"state": "saddle 2", "is": "a saddle", "energy_eV": 0.57, "lengths_Å": {"Ru65–Cl69": 2.47, "Ru52–Cl69": 4.36}, "angles_deg": {"Ru52–Cl69–Ru65": 148}, "imaginary_wavenumber_per_cm": 82, "bonded_neighbours_Å": {"Ru52": "9 Ru at 2.53 to 2.73", "Ru65": "O66 1.99, Cl67 2.29, Cl68 2.46, Cl69 2.47, Ru59 2.36, Ru58 2.71, Ru54 2.88", "Cl69": "Ru65 2.47, Ru54 2.50, Ru53 2.56"}, "bader_charges_e": {"Ru52": 0.0, "Ru65": 0.83, "Cl69": -0.48}, "moments_muB": {"cell": 0.65, "Ru52": -0.01, "Ru65": 0.38, "Cl69": 0.01}, "work_function_eV": 5.39, "dipole_e_Å": -0.16, "other_bonds_since_the_reactants": "Ru54–Cl69 formed, and Ru54–Cl68 parted"}, {"state": "the path's end", "is": "a minimum", "energy_eV": 0.42, "lengths_Å": {"Ru65–Cl69": 2.45, "Ru52–Cl69": 4.49}, "bonded_neighbours_Å": {"Ru52": "9 Ru at 2.55 to 2.72", "Ru65": "O66 1.97, Ru59 2.35, Ru58 2.74, Ru54 2.95, Cl67 2.40, Cl68 2.45, Cl69 2.45", "Cl69": "Ru65 2.45, Ru54 2.51, Ru53 2.65"}, "bader_charges_e": {"Ru52": 0.0, "Ru65": 0.81, "Cl69": -0.49}, "moments_muB": {"cell": 0.52, "Ru52": -0.01, "Ru65": 0.32, "Cl69": 0.01}, "work_function_eV": 5.25, "dipole_e_Å": -0.08, "other_bonds_since_the_reactants": "Ru54–Cl69 and Ru64–Cl67 formed, and Ru54–Cl68 and Ru64–Cl71 parted"}, {"state": "the surface after the step", "is": "a minimum", "bonded_neighbours_Å": {"Ru52": "9 Ru at 2.55 to 2.71"}, "bader_charges_e": {"Ru52": -0.03}, "work_function_eV": 4.97, "dipole_e_Å": 0.09}, {"state": "the leaving gas", "is": "a molecule of RuOCl₃", "lengths_Å": {"Ru65–Cl69": 2.2}, "bonded_neighbours_Å": {"Ru65": "O66 1.65, Cl67 2.20, Cl69 2.20, Cl68 2.22", "Cl69": "Ru65 2.20"}, "bader_charges_e": {"Ru65": 1.6, "Cl69": -0.35}, "moments_muB": {"molecule": 1.0, "Ru65": 0.61, "O66": 0.16}, "homo_lumo_gap_eV": {"r²SCAN+rVV10": 0.9}}]}, "structures": {"about": "Positions in Å of the reacting groups and the atoms that hold them, with the vacuum along +z. The minima and saddles are r²SCAN+rVV10's. The slab is periodic in its plane, so two bonded atoms may be printed a cell apart.", "the path's start": "Ru49 1.38 0.79 12.29; Ru52 2.69 -1.55 12.30; Ru53 4.03 0.76 12.29; Ru54 2.66 3.11 12.42; Ru55 1.33 5.43 12.29; Ru58 5.46 3.07 12.39; Ru59 4.03 5.59 12.32; Ru63 6.71 5.44 12.35; Ru64 5.36 7.82 12.32; Ru65 4.24 4.33 14.21; O66 6.16 4.19 13.89; Cl67 4.52 5.15 16.30; Cl68 1.85 4.24 14.46; Cl69 2.87 -0.07 14.26", "saddle 1": "Ru49 1.38 0.80 12.29; Ru52 2.68 -1.61 12.28; Ru53 4.04 0.77 12.29; Ru54 2.65 3.08 12.40; Ru55 1.34 5.42 12.30; Ru58 5.45 3.07 12.38; Ru59 4.03 5.61 12.31; Ru63 6.72 5.44 12.36; Ru64 5.39 7.82 12.32; Ru65 4.20 4.41 14.21; O66 6.12 4.18 13.89; Cl67 4.58 5.26 16.27; Cl68 1.82 4.75 14.59; Cl69 2.80 1.05 14.34", "saddle 2": "Ru49 1.33 0.77 12.29; Ru52 2.69 -1.60 12.30; Ru53 4.02 0.79 12.32; Ru54 2.69 3.09 12.33; Ru55 1.36 5.44 12.33; Ru58 5.42 3.12 12.35; Ru59 4.02 5.50 12.23; Ru63 6.72 5.43 12.36; Ru64 5.39 7.77 12.33; Ru65 4.20 4.47 14.35; O66 6.11 4.15 13.91; Cl67 4.86 6.52 15.14; Cl68 1.85 5.11 14.71; Cl69 3.54 2.09 14.47", "the path's end": "Ru49 1.32 0.76 12.31; Ru52 2.69 -1.58 12.30; Ru53 4.02 0.79 12.32; Ru54 2.70 3.09 12.32; Ru55 1.36 5.44 12.33; Ru58 5.42 3.14 12.37; Ru59 4.02 5.49 12.19; Ru63 6.72 5.42 12.33; Ru64 5.38 7.71 12.33; Ru65 4.21 4.59 14.36; O66 6.09 4.21 13.93; Cl67 4.89 6.87 14.66; Cl68 1.87 5.20 14.73; Cl69 3.59 2.22 14.51"}, "notes_on_the_results": {"doubts": ["At saddle 2 none of the step's own bonds is clearly forming or breaking: each is either well beyond a bond's length or little changed by the unstable mode, in which Cl67 moves most. So it's either a very loose saddle or that of another motion on the way, such as a group's turning. Values that rest on it are this path's, and a better path may lie lower."]}, "run_times": ["search for an adatom's site with the learned potential PET-MAD and D3(BJ), 2 runs (72 atoms): 559 to 860 s each on 16 vCPUs (AMD EPYC, Intel Xeon).", "r²SCAN+rVV10 relaxation, with the learned potential PET-MAD choosing the steps, 12 runs (67 to 72 atoms): 95 to 2,164 s each on 16 vCPUs (AMD EPYC, AMD EPYC 9755, Intel Xeon).", "r²SCAN+rVV10 single point, with a search for lower electronic states, 22 runs (67 to 72 atoms): 530 to 3,381 s each on 16 vCPUs (AMD EPYC, AMD EPYC 9755, Intel Xeon).", "r²SCAN+rVV10 relaxations of a molecule in the DFT code, from several shapes and spins (5 atoms): 2,396 s on 8 vCPUs (Intel Xeon).", "starts for a second search with the learned potential PET-MAD and D3(BJ), 3 runs (72 atoms): 200 to 341 s each on 8 vCPUs (AMD EPYC).", "searches for saddles and their ends with a learned potential, and not DFT, 8 runs (72 atoms): 12 to 137 s each on one shared H100.", "single points on a second search's paths with the learned potential PET-MAD and D3(BJ), 3 runs (72 atoms): 71 to 127 s each on 4 vCPUs (AMD EPYC, Intel Xeon).", "search for the step's paths with the learned potential PET-MAD and D3(BJ), 3 runs (72 atoms): 1,626 to 2,439 s each on 16 vCPUs (AMD EPYC).", "r²SCAN+rVV10 search for saddles and their ends in the DFT code, with the learned potential PET-MAD choosing the steps, 2 runs (72 atoms): 6,997 to 12,737 s each on 16 vCPUs (AMD EPYC, Intel Xeon).", "relaxations with the learned potential PET-MAD and D3(BJ) (67 atoms): 364 s on 8 vCPUs (AMD EPYC).", "r²SCAN+rVV10 relaxation of a molecule in the DFT code, with the learned potential PET-MAD choosing the steps, 3 runs (5 atoms): 184 to 451 s each on 8 vCPUs (AMD EPYC, Intel Xeon).", "r²SCAN+rVV10 single point of a molecule in the DFT code, with a search for lower electronic states, 3 runs (5 atoms): 127 to 162 s each on 8 vCPUs (AMD EPYC, Intel Xeon).", "rev-vdW-DF2 single point of a molecule in the DFT code, with a search for lower electronic states, 2 runs (5 atoms): 101 to 102 s each on 8 vCPUs (AMD EPYC 9755, Intel Xeon).", "RPBE single point of a molecule in the DFT code, with a search for lower electronic states, 2 runs (5 atoms): 42 to 56 s each on 8 vCPUs (AMD EPYC 9755, Intel Xeon).", "rev-vdW-DF2 single point, with a search for lower electronic states, 2 runs (72 atoms): 269 to 881 s each on 16 vCPUs (AMD EPYC, Intel Xeon).", "RPBE single point, with a search for lower electronic states, 2 runs (72 atoms): 256 to 362 s each on 16 vCPUs (AMD EPYC, Intel Xeon).", "rev-vdW-DF2 single points on 4 structures in the DFT code, with a search for lower electronic states, 2 runs (72 atoms): 1,299 to 2,610 s each on 16 vCPUs (AMD EPYC, Intel Xeon).", "RPBE single points on 4 structures in the DFT code, with a search for lower electronic states, 2 runs (72 atoms): 1,818 to 3,538 s each on 16 vCPUs (Intel Xeon).", "r²SCAN+rVV10 force constants by finite differences in the DFT code, 8 runs (67 to 72 atoms): 483 to 4,374 s each on 16 vCPUs (AMD EPYC, Intel Xeon).", "r²SCAN+rVV10 force constants by finite differences in the DFT code, 2 runs (5 atoms): 350 to 476 s each on 8 vCPUs (AMD EPYC 9755, Intel Xeon).", "search for paths from an adatom's other sides with the learned potential PET-MAD and D3(BJ) (72 atoms): 1,224 s on 16 vCPUs (Intel Xeon).", "relaxations with a learned potential, and not DFT (72 atoms): 1 s on one shared H100."]}